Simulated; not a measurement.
{"formula": "Ba2CoWO6", "space_group": "Fm-3m", "property": "the electronic and static permittivities, Born charges and optical vibrations at Γ", "method": {"name": "the dielectric response, starting from the crystal as relaxed in PBE+U (U = 3.32 eV on Co and 6.2 eV on W)", "program": "our DFT code", "run_in": "PBE+U", "as_run": ["Our DFT code calculated the response to a field and the vibrations at Γ by perturbation theory in PBE+U, for the relaxed crystal, in its magnetic order and averaged over that order's domains."], "by_quantity": ["birefringence: PBE+U, of the electrons alone, at long wavelengths; in size", "refractive index: PBE+U, of the electrons alone, at long wavelengths"], "in_general": "Perturbation theory gives the electronic permittivity and, except in most magnets, the Born charges. Where it can't take the ground state's functional, another stands in. Harmonic vibrations give the ions' part. Against measurements, r²SCAN's electronic permittivity was typically 5% off (HSE06's 2%), at worst 31% high or 66% low, and the top frequency 3%. Across 120 crystals, r²SCAN's static permittivity was typically 4% off below 20, and 21% above. Our DFT code gives the electrons' response and force constants. A repeat uses VASP. Our own scripts take slopes where runs give only forces or Berry phases, impose symmetry and sum rules, find the modes, and apply Gonze and Lee's formulas."}, "notes": ["Our DFT code calculated the response to a field and the vibrations at Γ by perturbation theory in PBE+U, for the relaxed crystal, in its magnetic order and averaged over that order's domains."], "structure": {"cell": {"a": 8.194}, "sites": [["Ba", "8c", 0.25, 0.25, 0.25], ["Co", "4a", 0, 0, 0], ["W", "4b", 0.5, 0.5, 0.5], ["O", "24e", 0.263, 0, 0]], "relaxed_in": "PBE+U (U = 3.32 eV on Co and 6.2 eV on W)", "starting_structure": "a measured one from the Crystallography Open Database"}, "values": {"electronic_permittivity": 5.07, "static_permittivity": 28.1, "refractive_index": 2.251, "birefringence": 0, "lowest_optical_vibration_at_Γ_in_cm⁻¹": 100, "highest_vibration_at_Γ_without_the_longitudinal_shift_in_cm⁻¹": 782, "highest_vibration_at_Γ_with_the_longitudinal_shift_in_cm⁻¹": 782}, "notes_on_the_results": {"notes": ["Electronic permittivity ε∞, with the ions held: 5.07. Well below the gap and above the vibrations, the mean gives a refractive index of 2.251.", "Born charges in e, as means over directions: Ba +2.85, Co +2.93, W +7.27, O −2.65 (principal values −4.28, −1.84 and −1.84).", "Static permittivity, with the ions free and the cell held: 28.1. Of the 23.0 that the ions add to the mean, 7.98 comes from the vibration at 116 cm⁻¹ (kinetic energy 55% Ba, 23% W and 17% O), 7.72 from that at 185 cm⁻¹ (82% Co and 15% O) and 5.81 from that at 293 cm⁻¹ (56% O and 41% W). The polar vibrations' mean frequency, weighted by what each adds and taken over inverse squares, is 161 cm⁻¹.", "Optical vibrations at Γ, without the longitudinal shift, in cm⁻¹: 100 (×3), 109 (×3), 116* (×3), 185* (×3), 248 (×3), 293* (×3), 407 (×3), 521 (×2), 545* (×3), 782. Those marked * are infrared-active. The lowest one's kinetic energy is 100% O, and the highest one's 100% O. With the field that a long polar wave brings, the polar vibrations reach 674 cm⁻¹ at most, so the highest frequency is still the 782 of one that isn't polar."]}, "run_times": {"this_calculation": ["Our DFT code, PBE+U DFPT Γ-point phonons, permittivity and Born charges with their ground state (20 atoms, 64 k-points, 64-point k-mesh for the field's response in a reduced basis, spin-polarised): 22 min on 16 vCPUs (AMD EPYC)."]}}